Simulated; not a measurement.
{"formula": "C7H5KOS", "space_group": "C2/c", "property": "effective masses", "method": {"name": "r²SCAN+rVV10 without spin–orbit coupling or phonons, as the bare bands' conductivity masses, averaged over each edge's carriers at 300 K", "program": "The DFT code and BoltzTraP2 26.3.1", "known_error": "We have no test on bands as narrow as its holes', whose masses depend strongly on the functional, and whose real carriers often hop as small polarons, while in our tests the electrons' masses of 12 semiconductors were 8% off HSE06's."}, "notes": ["The layers lie in the bc plane.", "A carrier's mass is the harmonic mean over directions.", "The distance to the next band is the least at one k-point, among the states within 0.1 eV of the edge.", "A density-of-states mass gives the effective density of states at 300 K, and can lie under the conductivity mass where a band isn't parabolic.", "Values are capped at 50 mₑ. A heavier mass is only rough, and the interpolation's noise can make it far too light.", "Coordinates of k are in the reciprocal axes of the conventional cell.", "The remaining notes are on the crystal's structure and ground state.", "The gap in r²SCAN+rVV10 is typically 20 to 30% too narrow, by our tests."], "values": {"electron_mass_mₑ": 2.3, "electron_masses_by_direction_mₑ": {"at 4° from a": 1.6, "along b": 2.1, "at 4° from the normal to the ab plane": 4.6}, "electron_mass_within_layers_mₑ": 2.9, "electron_density_of_states_mass_mₑ": 2.2, "effective_density_of_conduction_states_at_300_K_per_cm3": 7.9e+19, "conduction_bottom_at": "zone-boundary point k = (1, 0, 0)", "distance_to_the_next_conduction_band_eV": 0.0, "hole_mass_mₑ": 21, "hole_masses_by_direction_mₑ": {"along c": 7.2, "along b": "over 50", "normal to the bc plane": "over 50"}, "hole_mass_within_layers_mₑ": 14, "hole_density_of_states_mass_mₑ": 15, "effective_density_of_valence_states_at_300_K_per_cm3": 1.4e+21, "valence_top_at": "zone-boundary point k = (0.5, 0.5, 0)", "distance_to_the_next_valence_band_eV": 0.0}, "structure": {"cell": {"a": 30.821, "b": 4.013, "c": 11.699, "beta": 98.32}, "sites": [["K", "8f", 0.0409, 0.1399, 0.1361], ["H", "8f", 0.1144, 0.4316, 0.7409], ["H", "8f", 0.1514, 0.0906, 0.5675], ["H", "8f", 0.1844, 0.4027, 0.1803], ["H", "8f", 0.2228, 0.0669, 1.0094], ["H", "8f", 0.2395, 0.087, 0.3149], ["C", "8f", 0.0861, 0.4291, 0.4501], ["C", "8f", 0.1281, 0.3371, 0.4079], ["C", "8f", 0.1377, 0.4236, 0.2989], ["C", "8f", 0.1592, 0.1586, 0.4831], ["C", "8f", 0.1775, 0.3322, 0.2654], ["C", "8f", 0.199, 0.0702, 0.45], ["C", "8f", 0.2083, 0.1563, 0.3409], ["O", "8f", 0.0819, 0.3536, 0.551], ["S", "8f", 0.0451, 0.3681, 0.8594]], "relaxed_in": "r²SCAN+rVV10", "starting_structure": "a measured one from the Crystallography Open Database"}, "ground_state": {"method": "r²SCAN+rVV10", "program": "dft", "energy_above_hull_meV_per_atom": 159, "magnetic_order": "none"}, "notes_on_the_results": {"notes": ["Holes, whose edge lies at the zone-boundary point k = (0.5, 0.5, 0): 7.20 mₑ along c, 170 along b and over 980 normal to the bc plane, with a harmonic mean of 20.6. Within the layers the mass runs from 7.20 mₑ along c to 170 along b, with a harmonic mean of 13.8, or 12.6 with the heavier counted as 50. Their density-of-states mass, with all bands and valleys, is 14.7 mₑ. At the edge's own wavevector, the next band lies 0.13 eV lower. Among the states within 0.1 eV of the edge, that vertical distance falls to zero.", "The remaining notes are on the crystal's structure and ground state.", "Its volume ends 5% smaller than in the measured structure from which it began. The calculation leaves out thermal and zero-point expansion."]}, "run_times": {"this_property": ["r²SCAN+rVV10 single point with band energies, 6 runs (60 atoms, 20 k-points): from 12 s (bands at 1 k-point) to 91 s (bands at 172 k-points) on 16 vCPUs (AMD EPYC), summing to 6.0 min.", "BoltzTraP2, band interpolation and Boltzmann transport (60 atoms, 11 bands, 383 irreducible k-points): 4 s on 4 vCPUs (Intel Xeon).", "Together these used 97 vCPU-minutes."]}}